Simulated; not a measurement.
{"what": "The passage of one Bi atom through monolayer 1H-MoS₂ with O in place of one S of the upper face.", "series": ["Metals through monolayer 1H-MoS₂ with O in place of one S of the upper face (the metal changes)", "Bi through openings in monolayer 1H-MoS₂ (the opening changes)", "Bi through sheets with O in place of one chalcogen of the upper face (the sheet changes)"], "method": "Plane-wave PAW DFT in our DFT code, with a smooth cutoff about 540 eV, Gaussian smearing of 0.01 eV, a dipole correction and a search for lower electronic states at each minimum and top. Structures, and every value that names no other method, are from r²SCAN+rVV10 on Γ alone, at its own lattice constant. The values of HSE06+rVV10, rev-vdW-DF2, RPBE are single points at those structures, and not their own minima or saddles. HSE06's rVV10 has our DFT code's own fitted damping. RPBE has no dispersion. Each value under energies includes the change that r²SCAN+rVV10 gave on a Γ-centred 3×3 k-mesh. The periodic cell is neutral, with one guest, and the sheet free-standing, with no substrate, metal film or field. Energies are static, with no zero-point or thermal terms, and with collinear spin and no spin–orbit coupling.", "search": "The learned potential PET-MAD-S 1.6 proposed the structures: it dropped the atom on up to ten spots of each face (or of one, where they're alike) and put it at 16 random places in the sheet, all within 2.4 Å of the defect's middle, and relaxed 10 ways through, of which 3 had their minima relaxed in DFT. The minima and tops given here were then relaxed in r²SCAN+rVV10, with every atom free and the cell fixed, the tops by a climbing elastic band. The atom was also dropped into the widest channel in r²SCAN+rVV10 itself. The path is the lowest over all those hops, which may be joined through copies by symmetry. Hops that looked far lower than the highest weren't climbed. No path was tried on which the atom stays behind in place of one of the sheet's, so a lower route may exist.", "lab_check": "The barriers are unchecked, as we found no measured one for a metal's passage through a known opening. Against related measurements, mostly on supported sheets or bulk crystals, r²SCAN+rVV10 missed two of our marks. Taking a top under the free atom's energy plus 0.3 eV as passable, it gave 4 of 5 reported outcomes (3 of them inferred with DFT's help), but not the only one that was blocked, Au at bilayer silica. For K on graphene it gave a binding 46% (0.46 eV) stronger, and a height just over 7% lower, than those on graphite, against marks of 25% and 7%. It met our marks on 6 bond lengths in graphene's holes (1.2% off on average; 4 are EXAFS fits of N-doped carbon powders) and on adatoms' sites and magnetism (5 of 6 right, but not Co's site).", "known_errors": "The search can miss a lower path or minimum. A second one, with other random starts and twice the effort, moved 5 of 58 random cases' barriers by over 0.1 eV: one down by 0.4 eV (53%), and four up by 8 to 14%. Another learned potential led DFT to a barrier over 0.1 eV lower in 2 of 27 (by 4 to 5%), and to such a deeper minimum in 1 of 28 (by 7% of its binding). Cells about twice as large moved 10 barriers by 0.05 eV on average (1.5% of their mean, but 45% of the smallest), and their binding energies by up to 7%, though the cases that depend most on the k-mesh weren't among them. In 4 cases VASP, on the same structures, differed by up to 0.02 eV in the barrier (at most 8%) and up to 0.13 eV in the binding energy (29% of that one).", "definitions": "A minimum counts if the guest has pulled none of the sheet's atoms from its place and lies within 3.2 Å of the defect's axis, or else only where no other was found. A landing is the lowest such one that an atom dropped from that side relaxed into, which can lie within the sheet, or at which the proposed paths stopped at over 2.1 Å from the middle on that side, if the way from there has the same top. A barrier is the path's top over that landing, so it leaves out the energy to get away again afterwards. The binding energy is the free atom's and the empty sheet's, less that of the deepest minimum that counts, which needn't lie on the path. A height is over the sheet's middle plane, as that lies about the atom. The solid metal is rhombohedral Bi.", "empty_sheet": {"cell": "Mo27S53O1", "unstrained_lattice_constant_A": 3.172, "faces_are_alike": false, "widest_straight_channel_radius_to_the_nuclei_A": 1.78, "cell_moment_muB": {"r²SCAN+rVV10": 0.0, "HSE06+rVV10": 0.0, "rev-vdW-DF2": 0.0, "RPBE": 0.0}, "highest_filled_and_lowest_empty_level_from_the_upper_vacuum_eV": {"r²SCAN+rVV10": [-6.13, -4.46], "HSE06+rVV10": [-6.46, -4.34]}, "about": "This is the lowest form that was found from starts near the plain cut. One whose atoms have hopped to other sites could be lower.", "largest_move_as_the_opening_relaxed_A": 0.18}, "free_atom_moment_muB": {"r²SCAN+rVV10": 3.0, "HSE06+rVV10": 3.0, "rev-vdW-DF2": 3.0, "RPBE": 3.0}, "outcome": "In r²SCAN+rVV10 the cell's moment is 3 μB at the upper landing and 1 at the top, so the barrier assumes that the spin changes freely on the way.", "energies": {"barrier_from_above_eV": {"r²SCAN+rVV10": 7.51, "HSE06+rVV10": 6.61, "rev-vdW-DF2": 7.1, "RPBE": 7.66}, "barrier_from_below_eV": {"r²SCAN+rVV10": 7.35, "HSE06+rVV10": 6.47, "rev-vdW-DF2": 6.94, "RPBE": 7.67}, "binding_energy_eV": {"r²SCAN+rVV10": 0.47, "HSE06+rVV10": 0.49, "rev-vdW-DF2": 0.55, "RPBE": -0.07}, "top_over_the_free_atom_eV": {"r²SCAN+rVV10": 7.04, "HSE06+rVV10": 6.12, "rev-vdW-DF2": 6.56, "RPBE": 7.73}, "deepest_minimum_over_the_solid_metal_eV": {"r²SCAN+rVV10": 2.08}, "top_over_the_solid_metal_eV": {"r²SCAN+rVV10": 9.59}, "deepest_minimum_over_an_adatom_on_the_perfect_sheet_eV": {"r²SCAN+rVV10": -0.14, "HSE06+rVV10": -0.12, "rev-vdW-DF2": -0.14, "RPBE": 0.02}, "top_over_an_adatom_on_the_perfect_sheet_eV": {"r²SCAN+rVV10": 7.37, "HSE06+rVV10": 6.49, "rev-vdW-DF2": 6.96, "RPBE": 7.67}}, "agreement": {"barrier_from_above": "The 4 functionals span 1.05 eV (14% of r²SCAN+rVV10's value), and agree on the sign.", "binding_energy": "The 4 functionals span 0.62 eV (132% of r²SCAN+rVV10's value), and differ in sign.", "top_over_the_free_atom": "The 4 functionals span 1.61 eV (23% of r²SCAN+rVV10's value), and agree on the sign."}, "rates": {"about": "log₁₀ of the passages a second of an atom at the upper landing, by Arrhenius's law with an assumed, and not calculated, attempt frequency of 10¹³ per second. It leaves out getting away on the far side, and the atom's leaving by easier ways.", "at_100_C": {"r²SCAN+rVV10": -88.4, "HSE06+rVV10": -76.3, "rev-vdW-DF2": -82.9, "RPBE": -90.5, "spread_in_decades": 14.2}, "at_400_C": {"r²SCAN+rVV10": -43.2, "HSE06+rVV10": -36.5, "rev-vdW-DF2": -40.2, "RPBE": -44.3, "spread_in_decades": 7.9}}, "landing_from_above": {"height_A": 3.95, "nearest_neighbours_A": {"O": [2.86]}, "guest_hirshfeld_moment_muB": 2.48, "guest_bader_charge_e": 0.23, "largest_move_of_a_sheet_atom_A": 0.01, "cell_moment_muB": {"r²SCAN+rVV10": 3.0, "HSE06+rVV10": 3.0, "rev-vdW-DF2": 3.0, "RPBE": 3.0}, "highest_filled_and_lowest_empty_level_from_the_upper_vacuum_eV": {"r²SCAN+rVV10": [-5.2, -4.39], "HSE06+rVV10": [-5.37, -4.28]}}, "landing_from_below": {"height_A": -4.55, "nearest_neighbours_A": {"S": [3.46, 3.47, 3.56]}, "guest_hirshfeld_moment_muB": 2.58, "guest_bader_charge_e": 0.15, "largest_move_of_a_sheet_atom_A": 0.01, "cell_moment_muB": {"r²SCAN+rVV10": 3.0, "HSE06+rVV10": 3.0, "rev-vdW-DF2": 3.0, "RPBE": 3.0}, "highest_filled_and_lowest_empty_level_from_the_upper_vacuum_eV": {"r²SCAN+rVV10": [-5.46, -4.46], "HSE06+rVV10": [-5.64, -4.34]}}, "top_of_the_path": {"height_A": -0.76, "nearest_neighbours_A": {"O": [2.22], "S": [2.44], "Mo": [2.58, 2.79, 2.79]}, "guest_hirshfeld_moment_muB": 0.09, "guest_bader_charge_e": 0.93, "sheet_bonds_opened": ["Mo–O from 2.06 to 3.89 Å", "Mo–S from 2.41 to 4.99 Å"], "sheet_bonds_made": ["Mo–S from 4.07 to 2.53 Å", "Mo–S from 4.02 to 2.47 Å"], "largest_move_of_a_sheet_atom_A": 1.65, "cell_moment_muB": {"r²SCAN+rVV10": 1.0, "HSE06+rVV10": 1.0, "rev-vdW-DF2": 1.0, "RPBE": 1.0}, "highest_filled_and_lowest_empty_level_from_the_upper_vacuum_eV": {"r²SCAN+rVV10": [-5.14, -4.79], "HSE06+rVV10": [-5.36, -4.68]}, "energy_of_bending_the_sheet_alone_eV": 8.42}, "path": {"about": "From above to below, in r²SCAN+rVV10, without the finer mesh. Energies count from the landing from above, and the images' include the smearing's entropy.", "steps": [{"minimum_eV": 0.0, "height_A": 3.95, "nearest_neighbours_A": {"O": [2.86]}}, {"hop": "climbed", "top_eV": 7.46, "images_height_A": [3.95, 2.63, 1.78, 0.07, -0.76, -2.04, -2.81, -3.72, -4.12], "images_eV": [0.0, 1.16, 5.39, 7.37, 7.46, 5.9, 2.54, 1.08, 0.35], "images_cell_moment_muB": [3.0, 1.0, 1.0, 1.0, 1.0, 1.0, 1.0, 1.0, 1.0]}, {"minimum_eV": 0.35, "height_A": -4.12, "nearest_neighbours_A": {"S": [2.48]}}, {"hop": "not climbed, as it looked far lower than the highest"}, {"minimum_eV": 0.16, "height_A": -4.55, "nearest_neighbours_A": {"S": [3.46, 3.47, 3.56]}}], "crosses_this_far_from_the_axis_A": 0.9, "higher_paths_tops_eV": [7.59, 8.31]}, "structures": {"about": "Cartesian positions in Å, from r²SCAN+rVV10, of the guest and of 24 of the sheet's atoms about its way.", "cell": [[14.276, 8.242, 0.0], [-14.276, 8.242, 0.0], [0.0, 0.0, 17.0]], "empty": ["Mo 3.16 -1.82 -0.02", "Mo 1.52 0.88 -0.08", "S 3.10 0.01 1.53", "S 3.17 0.01 -1.58", "Mo 4.74 0.92 0.00", "Mo -1.52 0.88 -0.08", "O 0.00 0.00 1.00", "S 0.00 0.00 -1.73", "Mo -3.17 3.65 0.00", "S -1.55 2.68 1.53", "S -1.60 2.74 -1.58", "Mo 0.00 3.64 -0.02", "S 1.55 2.68 1.53", "S 1.60 2.74 -1.58", "Mo 3.17 3.65 0.00", "Mo -3.16 -1.82 -0.02", "S -1.54 -2.68 1.53", "S -1.57 -2.75 -1.58", "Mo 1.57 -4.56 0.00", "Mo 0.00 -1.75 -0.08", "S 1.54 -2.68 1.53", "S 1.57 -2.75 -1.58", "S -3.10 0.01 1.53", "S -3.17 0.01 -1.58"], "landing_from_above": ["Bi 0.02 0.02 3.86", "Mo 3.15 -1.82 -0.02", "Mo 1.52 0.88 -0.09", "S 3.09 0.01 1.53", "S 3.17 0.01 -1.59", "Mo 4.74 0.92 0.00", "Mo -1.52 0.88 -0.09", "O 0.00 0.00 1.00", "S 0.00 0.00 -1.74", "Mo -3.17 3.65 0.00", "S -1.55 2.67 1.53", "S -1.60 2.74 -1.59", "Mo 0.00 3.64 -0.02", "S 1.55 2.67 1.53", "S 1.60 2.74 -1.59", "Mo 3.17 3.65 0.00", "Mo -3.15 -1.82 -0.02", "S -1.54 -2.68 1.53", "S -1.58 -2.75 -1.59", "Mo 1.57 -4.56 0.00", "Mo 0.00 -1.76 -0.09", "S 1.54 -2.68 1.53", "S 1.58 -2.75 -1.59", "S -3.09 0.01 1.53", "S -3.17 0.01 -1.59"], "landing_from_below": ["Bi 1.84 -1.05 -4.59", "Mo 3.15 -1.82 -0.03", "Mo 1.52 0.88 -0.08", "S 3.09 0.01 1.53", "S 3.17 0.01 -1.58", "Mo 4.74 0.92 0.01", "Mo -1.52 0.88 -0.07", "O 0.00 0.00 1.00", "S 0.00 0.00 -1.74", "Mo -3.17 3.65 0.00", "S -1.55 2.68 1.53", "S -1.60 2.74 -1.58", "Mo 0.00 3.64 -0.02", "S 1.55 2.68 1.52", "S 1.60 2.74 -1.58", "Mo 3.17 3.64 0.00", "Mo -3.15 -1.82 -0.02", "S -1.54 -2.68 1.52", "S -1.58 -2.75 -1.58", "Mo 1.58 -4.57 0.01", "Mo 0.00 -1.75 -0.08", "S 1.54 -2.68 1.53", "S 1.58 -2.75 -1.58", "S -3.10 0.01 1.53", "S -3.17 0.01 -1.58"], "top_of_the_path": ["Bi 0.87 0.50 -1.00", "Mo 3.23 -1.90 -0.10", "Mo 2.95 1.70 -0.04", "S 3.30 -0.09 1.50", "S 3.61 -0.08 -1.66", "Mo 5.17 0.68 0.06", "Mo -1.82 0.78 -0.33", "O -0.36 -0.21 0.71", "S -0.87 -0.50 -2.38", "Mo -3.16 3.61 -0.05", "S -1.53 2.56 1.35", "S -1.63 2.78 -1.70", "Mo -0.03 3.75 -0.10", "S 1.57 2.90 1.50", "S 1.73 3.17 -1.66", "Mo 3.17 4.14 0.06", "Mo -3.30 -1.90 -0.08", "S -1.63 -2.72 1.45", "S -1.85 -3.00 -1.69", "Mo 1.55 -4.54 -0.05", "Mo -0.24 -1.97 -0.33", "S 1.46 -2.60 1.35", "S 1.59 -2.80 -1.70", "S -3.17 -0.05 1.45", "S -3.52 -0.10 -1.69"]}, "run_times": ["relaxation with r²SCAN+rVV10 in our DFT code (3 atoms): 6 s on 8 vCPUs (AMD EPYC).", "starting structures, relaxed by the learned potential PET-MAD-S 1.6 (81 atoms): 47 s on 4 vCPUs (AMD EPYC).", "r²SCAN+rVV10 relaxations in our DFT code, with searches for lower electronic states, 19 runs (81 to 82 atoms): 110 to 1,250 s each on 16 vCPUs (AMD EPYC, Intel Xeon).", "a search for resting places and paths, by the learned potential PET-MAD-S 1.6 (82 atoms): 1,661 s on 8 vCPUs (AMD EPYC).", "r²SCAN+rVV10 climbing elastic band in our DFT code, with a search for lower electronic states at its top, 3 runs (82 atoms): 1,815 to 2,734 s each on 16 vCPUs (AMD EPYC).", "single points in our DFT code, with searches for lower electronic states, by r²SCAN+rVV10, rev-vdW-DF2, RPBE, 5 runs (1 to 82 atoms): 77 to 1,201 s each on 16 vCPUs (AMD EPYC, Intel Xeon).", "HSE06+rVV10 single point in our DFT code, started from r²SCAN+rVV10's, with searches for lower electronic states, 5 runs (1 to 82 atoms): 13 to 53 s each on one H200.", "single points in our DFT code, with searches for lower electronic states, by r²SCAN+rVV10 (81 atoms): 143 s on 16 vCPUs (AMD EPYC).", "r²SCAN+rVV10 relaxation of the solid metal in our DFT code (2 atoms): 20 s on 8 vCPUs (AMD EPYC)."]}